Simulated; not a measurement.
{"formula": "Ba4BiSbO8", "space_group": "Cmmm", "property": "Mössbauer parameters", "of": {"nucleus": "121Sb"}, "method": {"name": "r²SCAN", "program": "dft", "known_error": "In our tests its isomer shifts missed 16 measured ones by 0.5 mm/s on average, and its quadrupole couplings missed 83 measured ones of various elements, three of them Sb's, by 10% in the median."}, "notes": ["The parameters are for atoms at rest. Velocities are for the γ ray of 37.13 keV. The coupling is eQVzz, for the ground level's tabulated quadrupole moment Q of −543 mb (Stone, IAEA, INDC(NDS)-0833, 2021).", "The isomer shift is against InSb, from the density at the nucleus by a straight line that is fitted to the measured shifts of 16 sites. In our tests that line put InSb itself at +0.47 mm/s, and not at zero. How well it ranks similar crystals hasn't been tested.", "Spin–orbit coupling is left out, which can move the gradients at and beside Bi and Sb. In our tests it moved some heavy elements' by next to nothing, and Bi's in Bi₂Se₃ by over half.", "Where the asymmetry is near 1, the signs and Vzz's axis say little.", "The remaining notes are on the crystal's structure and ground state.", "With spin–orbit coupling a gap in r²SCAN is usually too narrow, so it needn't be nearer the real one than the gap without."], "structure": {"cell": {"a": 6.031, "b": 13.495, "c": 6.089}, "sites": [["Ba", "4i", 0, 0.355, 0], ["Ba", "4j", 0, 0.1482, 0.5], ["Bi", "2a", 0, 0, 0], ["Sb", "2c", 0.5, 0, 0.5], ["O", "4i", 0, 0.1721, 0], ["O", "4j", 0, 0.3488, 0.5], ["O", "8o", 0.2647, 0, 0.2723]], "relaxed_in": "r²SCAN", "starting_structure": "a guess, made by putting other elements into another crystal's structure, and relaxing or resizing it with learned potentials"}, "values": {"sites": {"Sb": {"isomer_shift_mm_per_s": 7.33, "quadrupole_coupling_mm_per_s": -0.26, "Vzz_1e21_V_per_m2": 0.59, "asymmetry": 0.9, "Vzz_axis": "along c"}}}, "ground_state": {"method": "r²SCAN", "program": "dft", "energy_above_hull_meV_per_atom": 5, "magnetic_order": "none"}, "notes_on_the_results": {"notes": ["By Löwdin's projections, Sb's valence shell holds 0.98 s and 1.81 p electrons, of which the p orbital along the axis of Vzz holds 0.60 electrons, and the two across it 0.61 each on average. These counts move charge from anions to cations, so they compare only between sites with like neighbours, and to about 0.03 electron. In our tests an imbalance of under 0.2 electron followed the gradient poorly. In a few test crystals an s electron was worth about −19 mm/s of shift, and a p electron +1.", "The remaining notes are on the crystal's structure and ground state.", "Without spin–orbit coupling, a wide gap in r²SCAN of an oxide of Bi is typically within about 10% of the measured edge of absorption."]}, "run_times": {"this_property": ["r²SCAN single point with electric field gradients (14 atoms, 144 k-points): 17 s on 4 vCPUs (AMD EPYC).", "r²SCAN single point (14 atoms, 144 k-points): 22 s on 4 vCPUs (AMD EPYC).", "Together these used 2.6 vCPU-minutes."]}}